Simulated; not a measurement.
{"formula": "Zr6Co23", "space_group": "Fm-3m", "property": "electric field gradients and quadrupole couplings", "method": {"name": "r²SCAN", "program": "dft", "known_error": "In our tests on 74 crystals, none a known magnet or with a U, 83 quadrupole couplings lay typically 10% from the measured ones, but small ones can be far off, and in four salts with nearly degenerate d orbitals Fe's Mössbauer splittings were mostly 1.6 to 3 times too large."}, "notes": ["The gradients are for atoms at rest. Vzz is the tensor's principal value of largest size. A coupling is the size of eQVzz/h, for the isotope's tabulated quadrupole moment Q (Stone, IAEA, INDC(NDS)-0833, 2021). A site's number counts its element's sites in the structure's order.", "The gradients are those of the magnetic state, whose order, uneven filling of the orbitals or slight distortion can give a site a gradient or an asymmetry that the structure's symmetry forbids. Where it makes a site's atoms differ, the largest is given. An NQR line leaves out the hyperfine field of that order, which would split it.", "The remaining notes are on the crystal's structure and ground state.", "r²SCAN can give a metal moments that are too large, or that the real one lacks, and can choose the wrong order."], "caution": "Some of these results are doubtful; see the notes after them.", "structure": {"cell": {"a": 11.482}, "sites": [["Zr", "24e", 0.2884, 0, 0], ["Co", "4a", 0, 0, 0], ["Co", "24d", 0, 0.25, 0.25], ["Co", "32f", 0.1221, 0.1221, 0.1221], ["Co", "32f", 0.3259, 0.3259, 0.3259]], "relaxed_in": "r²SCAN", "starting_structure": "a measured one from the Crystallography Open Database"}, "values": {"sites": {"Zr": {"Vzz_1e21_V_per_m2": 5.7, "asymmetry": 0.0, "isotope": "91Zr", "quadrupole_coupling_size_MHz": 24.2, "highest_NQR_line_MHz": 7.27}, "Co1": {"Vzz_1e21_V_per_m2": 0.0}, "Co2": {"Vzz_1e21_V_per_m2": -1.43, "asymmetry": 0.15, "Vzz_axis": "along ⟨100⟩", "isotope": "59Co", "quadrupole_coupling_size_MHz": 14.5, "highest_NQR_line_MHz": 3.09}, "Co3": {"Vzz_1e21_V_per_m2": 1.3, "asymmetry": 0.0, "Vzz_axis": "along ⟨111⟩ (towards a neighbouring Co)", "isotope": "59Co", "quadrupole_coupling_size_MHz": 13.2, "highest_NQR_line_MHz": 2.82}, "Co4": {"Vzz_1e21_V_per_m2": 2.72, "asymmetry": 0.0, "Vzz_axis": "along ⟨111⟩", "isotope": "59Co", "quadrupole_coupling_size_MHz": 27.6, "highest_NQR_line_MHz": 5.91}}}, "ground_state": {"method": "r²SCAN", "program": "dft", "energy_above_hull_meV_per_atom": 0, "magnetic_order": "ferromagnetic"}, "notes_on_the_results": {"notes": ["At Co2, a coarser mesh of k-points changes the gradient by 9%.", "At Co3, a coarser mesh of k-points changes the gradient by 8%.", "By Löwdin's projections, Co2's d orbitals hold 7.72 electrons, and dxy + dx²−y² − (dxz + dyz)/2 − dz² is +0.08, with z along the axis of Vzz; Co3's d orbitals hold 7.77 electrons, and dxy + dx²−y² − (dxz + dyz)/2 − dz² is +0.11, with z along the axis of Vzz; Co4's d orbitals hold 7.83 electrons, and dxy + dx²−y² − (dxz + dyz)/2 − dz² is +0.01, with z along the axis of Vzz. These counts move charge from anions to cations, so they compare only between sites with like neighbours, and to about 0.03 electron. A positive imbalance makes Vzz more positive, but uneven p orbitals, which aren't counted, often outweigh it.", "At Zr, a coarser mesh of k-points may change the gradient by up to a quarter, or by 0.04 × 10²¹ V/m² where it is small."]}, "run_times": {"this_property": ["r²SCAN single point with electric field gradients, 2 runs (29 atoms, spin-polarised): 48 s (5×5×5 k-mesh) and 71 s (7×7×7 k-mesh) on 16 vCPUs (AMD EPYC).", "r²SCAN single point (29 atoms, 6×6×6 k-mesh, spin-polarised): 81 s on 16 vCPUs (AMD EPYC).", "Together these used 53 vCPU-minutes."]}}